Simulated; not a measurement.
{"formula": "RaAc2PdO5", "space_group": "P4/mbm", "property": "electric field gradients and quadrupole couplings", "method": {"name": "r²SCAN", "program": "dft", "known_error": "In our tests on 74 crystals, 83 quadrupole couplings of various elements lay typically 10% from the measured ones, and within 25% four times in five, though small ones can be far off."}, "notes": ["The gradients are for atoms at rest. Vzz is the tensor's principal value of largest size. A coupling is the size of eQVzz/h, for the isotope's tabulated quadrupole moment Q (Stone, IAEA, INDC(NDS)-0833, 2021). A site's number counts its element's sites in the structure's order.", "We haven't compared a gradient at Ra and Ac with measurement, so the known error doesn't cover it.", "The values leave out spin–orbit coupling.", "The remaining notes are on the crystal's structure and ground state.", "Nearly all the compounds of Ra from which the hull is built are copies of like elements' compounds, so a missing competing phase is likelier than usual.", "In our tests on compounds of Rh, Ir, Pd, Pt or Au with oxygen or a halogen, the gap in r²SCAN was typically 30 to 50% narrower than HSE06's, which may itself be too wide."], "caution": "Some of these results are doubtful; see the notes after them.", "values": {"sites": {"Ra": {"Vzz_1e21_V_per_m2": -12.9, "asymmetry": 0.0}, "Pd": {"Vzz_1e21_V_per_m2": null}, "Ac": {"Vzz_1e21_V_per_m2": 20.7, "asymmetry": 0.32}, "O1": {"Vzz_1e21_V_per_m2": 0.95, "asymmetry": 0.0, "Vzz_axis": "along c", "isotope": "17O", "quadrupole_coupling_size_MHz": 0.588, "highest_NQR_line_MHz": 0.176}, "O2": {"Vzz_1e21_V_per_m2": 7.27, "asymmetry": 0.12, "Vzz_axis": "towards a neighbouring Pd", "isotope": "17O", "quadrupole_coupling_size_MHz": 4.5, "highest_NQR_line_MHz": 1.35}}}, "structure": {"cell": {"a": 7.141, "c": 6.033}, "sites": [["Ra", "2a", 0, 0, 0], ["Pd", "2d", 0, 0.5, 0], ["Ac", "4h", 0.1748, 0.6748, 0.5], ["O", "2b", 0, 0, 0.5], ["O", "8k", 0.3614, 0.8614, 0.242]], "relaxed_in": "r²SCAN", "starting_structure": "a guess, made by putting other elements into another crystal's structure, with its cell estimated from like compounds, by learned potentials and a fit to DFT's volumes"}, "ground_state": {"method": "r²SCAN", "program": "dft", "energy_above_hull_meV_per_atom": 0, "magnetic_order": "none"}, "notes_on_the_results": {"notes": ["In 10²¹ V/m², Vzz comes out as −2.12 (asymmetry 0.96) at Pd. That isn't given as a value, since it's what is left of large parts that cancel, on which our codes have disagreed.", "By Löwdin's projections, O1's p orbital along the axis of Vzz holds 1.64 electrons, and the two across it 1.63 each on average; O2's p orbital along the axis of Vzz holds 1.51 electrons, and the two across it 1.69 each on average. These counts move charge from anions to cations, so they compare only between sites with like neighbours, and to about 0.03 electron. In our tests an imbalance of under 0.2 electron followed the gradient poorly.", "Where the asymmetry is near 1, Vzz's sign and axis say little."]}, "run_times": {"this_property": ["r²SCAN single point with electric field gradients (18 atoms, 128 k-points): 41 s on 4 vCPUs (Intel Xeon).", "r²SCAN single point (18 atoms, 128 k-points): 51 s on 4 vCPUs (Intel Xeon).", "Together these used 6.1 vCPU-minutes."]}}